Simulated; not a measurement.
{"material": "amorphous Si₂Tb₂O₇ on GaN", "family": "amorphous insulators on GaN and silicon carbide", "design": {"channel": "GaN", "host": "Si", "guest": "Tb", "share": 0.5, "nitrogen": 0}, "what": "one periodic stack of amorphous Si₂Tb₂O₇ and GaN(0001), with two interfaces", "formula": "Ga120Tb20H18N120O79Si20", "method": "Quenched from the melt with the learned potential PET-MAD, and partly relaxed in r²SCAN (our DFT code) with the channel's inner planes held. The barriers use this stack's line-up, HSE06 edges for the channel, and dielectric-dependent PBE0 edges for the vibrating glass. The channel is two mirrored halves, whose backs are capped with hydrogen and face each other across a gap.", "check_against_measurements": {"summary": "Barriers for holes were compared with 18 photoemission values from three groups, mostly of simple oxides on GaN. A change of insulator within one group's values was 0.63 eV off, against 1.03 eV for predicting no change, but among the metal oxides alone it was hardly better than predicting no change. Barriers for electrons failed the same check (1.6 eV off, no better than no change), and oxynitrides, the interface's own dipole and the other properties are unchecked.", "properties": {"barrier for holes": {"bar": "missed, with an error in a change of 0.63 eV, where 0.5 was allowed and predicting no change gives 1.03", "least_change_taken_as_resolved": "0.65 eV"}}, "failed": {"barrier for electrons": "an error in a change of 1.63 eV, against a bar of 0.50 and 1.60 for predicting no change"}}, "known_limit": "Against 12 measured cases on GaN and SiC, ten of this method's conduction edges were within about 0.8 eV, as often high as low. MgO's was about 3 eV too low, and that of an oxide of Al and Ti 1.5 eV too high. So a change in the barrier for electrons between insulators was no better than predicting none. Where our DFT code holds a lanthanide's 4f shell in the core, it uses pslibrary's PAW files with an added f projector. That projector was set by agreement with VASP, so a repeat in VASP isn't wholly independent.", "caveats": ["The learned potential treated Tb as Y. DFT has Tb with its 4f shell in the core, so the edges leave out any 4f levels.", "By our own rule, a cell is partly crystallised if its cations' strongest Bragg peak is over half a perfect crystal's. Glassy ones have 0.15 to 0.4 of it, and some lie between.", "The hybrid's gaps of these glasses can miss those of real films by about 2 eV either way. Silica's is 9.9 eV against a measured 8.9 (Afanas'ev and Stesmans, 2000), and MgO's barriers on GaN are 2.3 eV for holes and 0.1 for electrons, against a measured 1.2 and 2.8 (Supardan and colleagues, 2019)."], "against_photoemission": "This very pair wasn't compared. In the check's SiO₂ on GaN, the barrier for holes is within 0.1 eV of the median of 2 series of measurements (whose values span 1.2 eV). This design may miss by another amount.", "quench_ps": 13.8, "partly_crystallised": false, "strongest_bragg_peak_of_the_cations": 0.204, "barriers_ev": {"electrons": 3.012, "holes": 1.077}, "r2scan_gap_at_one_k_point_ev": 2.386, "largest_force_left_ev_angstrom": 0.062, "structure_from_learned_potential": {"lattice_angstrom": [[9.567, 5.524, 0.0], [-9.567, 5.524, 0.0], [0.0, 0.0, 46.115]], "sites_fractional": [["Ga", 0.0036, 0.5058, 0.6097], ["Ga", 0.1862, 0.8453, 0.6083], ["Ga", 0.008, 0.0062, 0.6023], ["Ga", 0.1712, 0.342, 0.6092], ["Ga", 0.3419, 0.6719, 0.6064], ["Ga", 0.3377, 0.1731, 0.6075], ["Ga", 0.5037, 0.501, 0.6064], ["Ga", 0.6736, 0.8331, 0.6094], ["Ga", 0.5168, 0.0063, 0.6107], ["Ga", 0.6658, 0.3356, 0.609], ["Ga", 0.8378, 0.6685, 0.6099], ["Ga", 0.8409, 0.1737, 0.6095], ["N", 0.1745, 0.6738, 0.5947], ["N", 0.3503, 0.0098, 0.5946], ["N", 0.1697, 0.1757, 0.5935], ["N", 0.3364, 0.5029, 0.5929], ["N", 0.5108, 0.8392, 0.5947], ["N", 0.5013, 0.335, 0.5931], ["N", 0.6734, 0.6688, 0.5943], ["N", 0.8383, 0.003, 0.595], ["N", 0.6751, 0.1732, 0.5949], ["N", 0.8336, 0.5025, 0.5951], ["N", 0.0106, 0.838, 0.596], ["N", 0.0048, 0.3393, 0.5952], ["Ga", 0.1674, 0.667, 0.5523], ["Ga", 0.3366, 0.0015, 0.5524], ["Ga", 0.1685, 0.1698, 0.5512], ["Ga", 0.3334, 0.5, 0.5515], ["Ga", 0.5015, 0.8346, 0.5523], ["Ga", 0.5005, 0.3336, 0.5516], ["Ga", 0.6675, 0.6669, 0.5522], ["Ga", 0.8322, 0.0004, 0.5519], ["Ga", 0.6672, 0.1675, 0.5527], ["Ga", 0.8329, 0.4998, 0.5528], ["Ga", 0.0011, 0.832, 0.552], ["Ga", 0.0007, 0.3343, 0.5528], ["N", 0.0, 0.5, 0.5382], ["N", 0.1667, 0.8333, 0.5382], ["N", 0.0, 0.0, 0.5382], ["N", 0.1667, 0.3333, 0.5382], ["N", 0.3333, 0.6667, 0.5382], ["N", 0.3333, 0.1667, 0.5382], ["N", 0.5, 0.5, 0.5382], ["N", 0.6667, 0.8333, 0.5382], ["N", 0.5, 0.0, 0.5382], ["N", 0.6667, 0.3333, 0.5382], ["N", 0.8333, 0.6667, 0.5382], ["N", 0.8333, 0.1667, 0.5382], ["Ga", 0.0, 0.5, 0.4958], ["Ga", 0.1667, 0.8333, 0.4958], ["Ga", 0.0, 0.0, 0.4958], ["Ga", 0.1667, 0.3333, 0.4958], ["Ga", 0.3333, 0.6667, 0.4958], ["Ga", 0.3333, 0.1667, 0.4958], ["Ga", 0.5, 0.5, 0.4958], ["Ga", 0.6667, 0.8333, 0.4958], ["Ga", 0.5, 0.0, 0.4958], ["Ga", 0.6667, 0.3333, 0.4958], ["Ga", 0.8333, 0.6667, 0.4958], ["Ga", 0.8333, 0.1667, 0.4958], ["N", 0.1667, 0.6667, 0.4819], ["N", 0.3333, 1.0, 0.4819], ["N", 0.1667, 0.1667, 0.4819], ["N", 0.3333, 0.5, 0.4819], ["N", 0.5, 0.8333, 0.4819], ["N", 0.5, 0.3333, 0.4819], ["N", 0.6667, 0.6667, 0.4819], ["N", 0.8333, 1.0, 0.4819], ["N", 0.6667, 0.1667, 0.4819], ["N", 0.8333, 0.5, 0.4819], ["N", 0.0, 0.8333, 0.4819], ["N", 1.0, 0.3333, 0.4819], ["Ga", 0.1667, 0.6667, 0.4395], ["Ga", 0.3333, 1.0, 0.4395], ["Ga", 0.1667, 0.1667, 0.4395], ["Ga", 0.3333, 0.5, 0.4395], ["Ga", 0.5, 0.8333, 0.4395], ["Ga", 0.5, 0.3333, 0.4395], ["Ga", 0.6667, 0.6667, 0.4395], ["Ga", 0.8333, 1.0, 0.4395], ["Ga", 0.6667, 0.1667, 0.4395], ["Ga", 0.8333, 0.5, 0.4395], ["Ga", 0.0, 0.8333, 0.4395], ["Ga", 1.0, 0.3333, 0.4395], ["N", 0.0, 0.5, 0.4256], ["N", 0.1667, 0.8333, 0.4256], ["N", 0.0, 0.0, 0.4256], ["N", 0.1667, 0.3333, 0.4256], ["N", 0.3333, 0.6667, 0.4256], ["N", 0.3333, 0.1667, 0.4256], ["N", 0.5, 0.5, 0.4256], ["N", 0.6667, 0.8333, 0.4256], ["N", 0.5, 0.0, 0.4256], ["N", 0.6667, 0.3333, 0.4256], ["N", 0.8333, 0.6667, 0.4256], ["N", 0.8333, 0.1667, 0.4256], ["Ga", 0.0, 0.5, 0.3831], ["Ga", 0.1667, 0.8333, 0.3831], ["Ga", 0.0, 0.0, 0.3831], ["Ga", 0.1667, 0.3333, 0.3831], ["Ga", 0.3333, 0.6667, 0.3831], ["Ga", 0.3333, 0.1667, 0.3831], ["Ga", 0.5, 0.5, 0.3831], ["Ga", 0.6667, 0.8333, 0.3831], ["Ga", 0.5, 0.0, 0.3831], ["Ga", 0.6667, 0.3333, 0.3831], ["Ga", 0.8333, 0.6667, 0.3831], ["Ga", 0.8333, 0.1667, 0.3831], ["N", 0.1667, 0.6667, 0.3693], ["N", 0.3333, 1.0, 0.3693], ["N", 0.1667, 0.1667, 0.3693], ["N", 0.3333, 0.5, 0.3693], ["N", 0.5, 0.8333, 0.3693], ["N", 0.5, 0.3333, 0.3693], ["N", 0.6667, 0.6667, 0.3693], ["N", 0.8333, 1.0, 0.3693], ["N", 0.6667, 0.1667, 0.3693], ["N", 0.8333, 0.5, 0.3693], ["N", 0.0, 0.8333, 0.3693], ["N", 1.0, 0.3333, 0.3693], ["H", 0.3333, 1.0, 0.3471], ["H", 0.1667, 0.1667, 0.3471], ["H", 0.3333, 0.5, 0.3471], ["H", 0.5, 0.8333, 0.3471], ["H", 0.6667, 0.6667, 0.3471], ["H", 0.6667, 0.1667, 0.3471], ["H", 0.8333, 0.5, 0.3471], ["H", 0.0, 0.8333, 0.3471], ["H", 1.0, 0.3333, 0.3471], ["Ga", 0.0008, 0.4936, 0.0007], ["Ga", 0.1657, 0.8326, 0.0038], ["Ga", 0.9958, 0.9968, 0.0012], ["Ga", 0.1719, 0.3335, 0.9995], ["Ga", 0.332, 0.6666, 0.0005], ["Ga", 0.3265, 0.1569, 0.9979], ["Ga", 0.4991, 0.5044, 0.0008], ["Ga", 0.6684, 0.831, 0.9968], ["Ga", 0.4993, 0.9977, 0.9991], ["Ga", 0.6683, 0.3289, 0.0009], ["Ga", 0.8381, 0.667, 0.9985], ["Ga", 0.8351, 0.1631, 0.0036], ["N", 0.1634, 0.6633, 0.0141], ["N", 0.3341, 0.9999, 0.0147], ["N", 0.1661, 0.165, 0.0135], ["N", 0.3327, 0.4999, 0.0154], ["N", 0.502, 0.8315, 0.0127], ["N", 0.498, 0.3296, 0.0098], ["N", 0.6703, 0.6657, 0.0133], ["N", 0.8304, 0.9948, 0.0146], ["N", 0.6675, 0.1658, 0.0143], ["N", 0.8332, 0.4958, 0.013], ["N", 0.9972, 0.8316, 0.0153], ["N", 0.0053, 0.3317, 0.0146], ["Ga", 0.1666, 0.6659, 0.0567], ["Ga", 0.3341, 0.0008, 0.0566], ["Ga", 0.1667, 0.1667, 0.056], ["Ga", 0.3328, 0.5, 0.0568], ["Ga", 0.5011, 0.8332, 0.0555], ["Ga", 0.499, 0.3326, 0.0556], ["Ga", 0.6679, 0.6677, 0.0556], ["Ga", 0.8325, 0.998, 0.0566], ["Ga", 0.6662, 0.1662, 0.0567], ["Ga", 0.8336, 0.5002, 0.0561], ["Ga", 0.9989, 0.8329, 0.0569], ["Ga", 0.0018, 0.3337, 0.0568], ["N", 0.0, 0.5, 0.0702], ["N", 0.1667, 0.8333, 0.0702], ["N", 0.0, 0.0, 0.0702], ["N", 0.1667, 0.3333, 0.0702], ["N", 0.3333, 0.6667, 0.0702], ["N", 0.3333, 0.1667, 0.0702], ["N", 0.5, 0.5, 0.0702], ["N", 0.6667, 0.8333, 0.0702], ["N", 0.5, 0.0, 0.0702], ["N", 0.6667, 0.3333, 0.0702], ["N", 0.8333, 0.6667, 0.0702], ["N", 0.8333, 0.1667, 0.0702], ["Ga", 0.0, 0.5, 0.1126], ["Ga", 0.1667, 0.8333, 0.1126], ["Ga", 0.0, 0.0, 0.1126], ["Ga", 0.1667, 0.3333, 0.1126], ["Ga", 0.3333, 0.6667, 0.1126], ["Ga", 0.3333, 0.1667, 0.1126], ["Ga", 0.5, 0.5, 0.1126], ["Ga", 0.6667, 0.8333, 0.1126], ["Ga", 0.5, 0.0, 0.1126], ["Ga", 0.6667, 0.3333, 0.1126], ["Ga", 0.8333, 0.6667, 0.1126], ["Ga", 0.8333, 0.1667, 0.1126], ["N", 0.1667, 0.6667, 0.1265], ["N", 0.3333, 1.0, 0.1265], ["N", 0.1667, 0.1667, 0.1265], ["N", 0.3333, 0.5, 0.1265], ["N", 0.5, 0.8333, 0.1265], ["N", 0.5, 0.3333, 0.1265], ["N", 0.6667, 0.6667, 0.1265], ["N", 0.8333, 1.0, 0.1265], ["N", 0.6667, 0.1667, 0.1265], ["N", 0.8333, 0.5, 0.1265], ["N", 0.0, 0.8333, 0.1265], ["N", 1.0, 0.3333, 0.1265], ["Ga", 0.1667, 0.6667, 0.169], ["Ga", 0.3333, 1.0, 0.169], ["Ga", 0.1667, 0.1667, 0.169], ["Ga", 0.3333, 0.5, 0.169], ["Ga", 0.5, 0.8333, 0.169], ["Ga", 0.5, 0.3333, 0.169], ["Ga", 0.6667, 0.6667, 0.169], ["Ga", 0.8333, 1.0, 0.169], ["Ga", 0.6667, 0.1667, 0.169], ["Ga", 0.8333, 0.5, 0.169], ["Ga", 0.0, 0.8333, 0.169], ["Ga", 1.0, 0.3333, 0.169], ["N", 0.0, 0.5, 0.1828], ["N", 0.1667, 0.8333, 0.1828], ["N", 0.0, 0.0, 0.1828], ["N", 0.1667, 0.3333, 0.1828], ["N", 0.3333, 0.6667, 0.1828], ["N", 0.3333, 0.1667, 0.1828], ["N", 0.5, 0.5, 0.1828], ["N", 0.6667, 0.8333, 0.1828], ["N", 0.5, 0.0, 0.1828], ["N", 0.6667, 0.3333, 0.1828], ["N", 0.8333, 0.6667, 0.1828], ["N", 0.8333, 0.1667, 0.1828], ["Ga", 0.0, 0.5, 0.2253], ["Ga", 0.1667, 0.8333, 0.2253], ["Ga", 0.0, 0.0, 0.2253], ["Ga", 0.1667, 0.3333, 0.2253], ["Ga", 0.3333, 0.6667, 0.2253], ["Ga", 0.3333, 0.1667, 0.2253], ["Ga", 0.5, 0.5, 0.2253], ["Ga", 0.6667, 0.8333, 0.2253], ["Ga", 0.5, 0.0, 0.2253], ["Ga", 0.6667, 0.3333, 0.2253], ["Ga", 0.8333, 0.6667, 0.2253], ["Ga", 0.8333, 0.1667, 0.2253], ["N", 0.1667, 0.6667, 0.2392], ["N", 0.3333, 1.0, 0.2392], ["N", 0.1667, 0.1667, 0.2392], ["N", 0.3333, 0.5, 0.2392], ["N", 0.5, 0.8333, 0.2392], ["N", 0.5, 0.3333, 0.2392], ["N", 0.6667, 0.6667, 0.2392], ["N", 0.8333, 1.0, 0.2392], ["N", 0.6667, 0.1667, 0.2392], ["N", 0.8333, 0.5, 0.2392], ["N", 0.0, 0.8333, 0.2392], ["N", 1.0, 0.3333, 0.2392], ["H", 0.3333, 1.0, 0.2613], ["H", 0.1667, 0.1667, 0.2613], ["H", 0.3333, 0.5, 0.2613], ["H", 0.5, 0.8333, 0.2613], ["H", 0.6667, 0.6667, 0.2613], ["H", 0.6667, 0.1667, 0.2613], ["H", 0.8333, 0.5, 0.2613], ["H", 0.0, 0.8333, 0.2613], ["H", 1.0, 0.3333, 0.2613], ["O", 0.8522, 0.2446, 0.7902], ["Si", 0.28, 0.0297, 0.666], ["O", 0.5682, 0.9985, 0.6494], ["Si", 0.7478, 0.7329, 0.8723], ["O", 0.0666, 0.4825, 0.787], ["O", 0.2372, 0.8813, 0.6481], ["O", 0.6351, 0.2073, 0.8133], ["O", 0.0167, 0.7576, 0.8169], ["O", 0.3286, 0.784, 0.7048], ["O", 0.2793, 0.8115, 0.9103], ["O", 0.7989, 0.5074, 0.7583], ["O", 0.1451, 0.8391, 0.9641], ["O", 0.4526, 0.006, 0.8517], ["O", 0.1443, 0.7383, 0.8591], ["Tb", 0.478, 0.0136, 0.9175], ["O", 0.2965, 0.6366, 0.9611], ["O", 0.4561, 0.375, 0.7691], ["Tb", 0.2224, 0.1792, 0.7645], ["O", 0.6961, 0.8203, 0.6489], ["Si", 0.0072, 0.3205, 0.7739], ["O", 0.7018, 0.8393, 0.9578], ["O", 0.5683, 0.4004, 0.931], ["O", 0.8793, 0.7101, 0.8641], ["O", 0.8504, 0.6547, 0.9593], ["O", 0.99, 0.4604, 0.9597], ["Tb", 0.5022, 0.2298, 0.8536], ["Si", 0.7334, 0.1356, 0.8134], ["O", 0.3398, 0.2522, 0.8151], ["O", 0.4598, 0.5438, 0.8141], ["Tb", 0.2711, 0.8999, 0.8229], ["O", 0.199, 0.3858, 0.649], ["O", 0.6958, 0.9889, 0.695], ["Si", 0.0012, 0.8955, 0.8044], ["O", 0.4841, 0.5527, 0.9627], ["O", 0.1102, 0.5595, 0.8964], ["O", 0.2906, 0.7342, 0.8016], ["Tb", 0.1298, 0.3431, 0.7017], ["O", 0.654, 0.9687, 0.8066], ["O", 0.6852, 0.785, 0.8462], ["Si", 0.2387, 0.7046, 0.8837], ["O", 0.8037, 0.832, 0.9011], ["O", 0.6072, 0.3132, 0.6463], ["O", 0.195, 0.0047, 0.8565], ["O", 0.1523, 0.3778, 0.8555], ["O", 0.2666, 0.1341, 0.644], ["O", 0.8459, 0.168, 0.6488], ["Tb", 0.1516, 0.1877, 0.8432], ["Si", 0.2213, 0.6616, 0.7252], ["Si", 0.6894, 0.372, 0.9187], ["O", 0.6481, 0.9808, 0.903], ["O", 0.003, 0.5383, 0.6472], ["Si", 0.355, 0.5129, 0.6573], ["O", 0.6249, 0.6725, 0.7536], ["O", 0.7993, 0.156, 0.8461], ["O", 0.1614, 0.9789, 0.7913], ["O", 0.4972, 0.0188, 0.9614], ["O", 0.003, 0.987, 0.9604], ["O", 0.2705, 0.3043, 0.7261], ["Si", 0.037, 0.0053, 0.7023], ["O", 0.9146, 0.5058, 0.8418], ["Tb", 0.8381, 0.7359, 0.7386], ["O", 0.9008, 0.6315, 0.7067], ["Tb", 0.3393, 0.2928, 0.919], ["Tb", 0.6788, 0.6457, 0.9333], ["O", 0.8905, 0.8655, 0.6924], ["Tb", 0.8427, 0.4284, 0.7201], ["O", 0.0456, 0.1366, 0.6872], ["O", 0.6315, 0.2555, 0.8932], ["O", 0.3475, 0.1044, 0.9023], ["O", 0.4781, 0.4896, 0.6455], ["O", 0.8605, 0.1725, 0.9641], ["O", 0.0956, 0.5449, 0.705], ["Tb", 0.3946, 0.5245, 0.8635], ["Si", 0.9812, 0.6709, 0.8472], ["O", 0.2744, 0.1155, 0.9578], ["Tb", 0.6009, 0.9298, 0.8585], ["Si", 0.1865, 0.0257, 0.8907], ["Tb", 0.7875, 0.427, 0.7999], ["O", 0.2845, 0.5953, 0.75], ["O", 0.6087, 0.4268, 0.8203], ["Si", 0.4678, 0.4055, 0.8036], ["O", 0.9771, 0.321, 0.7396], ["O", 0.1243, 0.1312, 0.8956], ["Si", 0.1323, 0.9671, 0.9496], ["O", 0.0379, 0.9916, 0.737], ["O", 0.6138, 0.5937, 0.8849], ["Tb", 0.6417, 0.7586, 0.796], ["O", 0.3508, 0.5052, 0.9144], ["O", 0.4304, 0.1122, 0.6818], ["O", 0.3761, 0.6643, 0.6457], ["O", 0.8612, 0.8116, 0.7847], ["Tb", 0.0619, 0.7005, 0.6755], ["O", 0.3774, 0.3231, 0.8714], ["O", 0.8337, 0.5108, 0.9103], ["Tb", 0.516, 0.7973, 0.6838], ["Si", 0.7677, 0.7546, 0.6704], ["Tb", 0.8315, 0.0097, 0.9271], ["Si", 0.3315, 0.5218, 0.9486], ["Tb", 0.4918, 0.4791, 0.7251], ["O", 0.6471, 0.6688, 0.6942], ["Si", 0.579, 0.2606, 0.6793], ["O", 0.1485, 0.7066, 0.7519], ["O", 0.9781, 0.9943, 0.826], ["O", 0.1558, 0.9646, 0.6901], ["Tb", 0.035, 0.6539, 0.9317], ["O", 0.8499, 0.6971, 0.6499], ["O", 0.0977, 0.9045, 0.916], ["Si", 0.7117, 0.0949, 0.6699], ["O", 0.3747, 0.7179, 0.8675], ["O", 0.3607, 0.533, 0.6922], ["O", 0.9117, 0.2666, 0.9143], ["O", 0.7271, 0.3036, 0.9482], ["Si", 0.8791, 0.3062, 0.9455], ["O", 0.6016, 0.3698, 0.7048], ["O", 0.2208, 0.3605, 0.9598], ["Si", 0.201, 0.6313, 0.7764], ["O", 0.7064, 0.2263, 0.6872], ["O", 0.0996, 0.2559, 0.7851], ["Tb", 0.9642, 0.3645, 0.8708]]}, "structure_after_r2scan": {"lattice_angstrom": [[9.567, 5.524, 0.0], [-9.567, 5.524, 0.0], [0.0, 0.0, 46.115]], "sites_fractional": [["Ga", 0.0002, 0.5041, 0.6097], ["Ga", 0.182, 0.8427, 0.6083], ["Ga", 0.0061, 0.0052, 0.6029], ["Ga", 0.1671, 0.3394, 0.6087], ["Ga", 0.3381, 0.67, 0.6064], ["Ga", 0.334, 0.1707, 0.6075], ["Ga", 0.4994, 0.4991, 0.6068], ["Ga", 0.67, 0.8313, 0.6094], ["Ga", 0.512, 0.0039, 0.6106], ["Ga", 0.6614, 0.3327, 0.6092], ["Ga", 0.8338, 0.6669, 0.61], ["Ga", 0.8366, 0.1714, 0.6099], ["N", 0.1714, 0.6721, 0.5946], ["N", 0.3464, 0.0077, 0.5946], ["N", 0.1673, 0.1743, 0.5933], ["N", 0.333, 0.5015, 0.5928], ["N", 0.5073, 0.8373, 0.5947], ["N", 0.498, 0.3337, 0.5933], ["N", 0.6693, 0.6668, 0.5944], ["N", 0.8358, 0.0015, 0.5953], ["N", 0.6714, 0.171, 0.595], ["N", 0.8297, 0.5004, 0.5954], ["N", 0.0072, 0.8362, 0.596], ["N", 0.0005, 0.3368, 0.5952], ["Ga", 0.167, 0.6669, 0.5524], ["Ga", 0.3363, 0.0013, 0.5525], ["Ga", 0.1681, 0.1695, 0.5512], ["Ga", 0.3331, 0.4999, 0.5515], ["Ga", 0.5011, 0.8345, 0.5525], ["Ga", 0.5002, 0.3335, 0.5518], ["Ga", 0.667, 0.6666, 0.5524], ["Ga", 0.8321, 0.0004, 0.5522], ["Ga", 0.6668, 0.1672, 0.5529], ["Ga", 0.8322, 0.4995, 0.553], ["Ga", 0.0007, 0.8319, 0.5522], ["Ga", 0.0, 0.3339, 0.5529], ["N", 0.0, 0.5, 0.5382], ["N", 0.1667, 0.8333, 0.5382], ["N", 0.0, 0.0, 0.5382], ["N", 0.1667, 0.3333, 0.5382], ["N", 0.3333, 0.6667, 0.5382], ["N", 0.3333, 0.1667, 0.5382], ["N", 0.5, 0.5, 0.5382], ["N", 0.6667, 0.8333, 0.5382], ["N", 0.5, 0.0, 0.5382], ["N", 0.6667, 0.3333, 0.5382], ["N", 0.8333, 0.6667, 0.5382], ["N", 0.8333, 0.1667, 0.5382], ["Ga", 0.0, 0.5, 0.4958], ["Ga", 0.1667, 0.8333, 0.4958], ["Ga", 0.0, 0.0, 0.4958], ["Ga", 0.1667, 0.3333, 0.4958], ["Ga", 0.3333, 0.6667, 0.4958], ["Ga", 0.3333, 0.1667, 0.4958], ["Ga", 0.5, 0.5, 0.4958], ["Ga", 0.6667, 0.8333, 0.4958], ["Ga", 0.5, 0.0, 0.4958], ["Ga", 0.6667, 0.3333, 0.4958], ["Ga", 0.8333, 0.6667, 0.4958], ["Ga", 0.8333, 0.1667, 0.4958], ["N", 0.1667, 0.6667, 0.4819], ["N", 0.3333, 1.0, 0.4819], ["N", 0.1667, 0.1667, 0.4819], ["N", 0.3333, 0.5, 0.4819], ["N", 0.5, 0.8333, 0.4819], ["N", 0.5, 0.3333, 0.4819], ["N", 0.6667, 0.6667, 0.4819], ["N", 0.8333, 1.0, 0.4819], ["N", 0.6667, 0.1667, 0.4819], ["N", 0.8333, 0.5, 0.4819], ["N", 0.0, 0.8333, 0.4819], ["N", 1.0, 0.3333, 0.4819], ["Ga", 0.1667, 0.6667, 0.4395], ["Ga", 0.3333, 1.0, 0.4395], ["Ga", 0.1667, 0.1667, 0.4395], ["Ga", 0.3333, 0.5, 0.4395], ["Ga", 0.5, 0.8333, 0.4395], ["Ga", 0.5, 0.3333, 0.4395], ["Ga", 0.6667, 0.6667, 0.4395], ["Ga", 0.8333, 1.0, 0.4395], ["Ga", 0.6667, 0.1667, 0.4395], ["Ga", 0.8333, 0.5, 0.4395], ["Ga", 0.0, 0.8333, 0.4395], ["Ga", 1.0, 0.3333, 0.4395], ["N", 0.0, 0.5, 0.4256], ["N", 0.1667, 0.8333, 0.4256], ["N", 0.0, 0.0, 0.4256], ["N", 0.1667, 0.3333, 0.4256], ["N", 0.3333, 0.6667, 0.4256], ["N", 0.3333, 0.1667, 0.4256], ["N", 0.5, 0.5, 0.4256], ["N", 0.6667, 0.8333, 0.4256], ["N", 0.5, 0.0, 0.4256], ["N", 0.6667, 0.3333, 0.4256], ["N", 0.8333, 0.6667, 0.4256], ["N", 0.8333, 0.1667, 0.4256], ["Ga", 0.0, 0.5, 0.3831], ["Ga", 0.1667, 0.8333, 0.3831], ["Ga", 0.0, 0.0, 0.3831], ["Ga", 0.1667, 0.3333, 0.3831], ["Ga", 0.3333, 0.6667, 0.3831], ["Ga", 0.3333, 0.1667, 0.3831], ["Ga", 0.5, 0.5, 0.3831], ["Ga", 0.6667, 0.8333, 0.3831], ["Ga", 0.5, 0.0, 0.3831], ["Ga", 0.6667, 0.3333, 0.3831], ["Ga", 0.8333, 0.6667, 0.3831], ["Ga", 0.8333, 0.1667, 0.3831], ["N", 0.1667, 0.6667, 0.3693], ["N", 0.3333, 1.0, 0.3693], ["N", 0.1667, 0.1667, 0.3693], ["N", 0.3333, 0.5, 0.3693], ["N", 0.5, 0.8333, 0.3693], ["N", 0.5, 0.3333, 0.3693], ["N", 0.6667, 0.6667, 0.3693], ["N", 0.8333, 1.0, 0.3693], ["N", 0.6667, 0.1667, 0.3693], ["N", 0.8333, 0.5, 0.3693], ["N", 0.0, 0.8333, 0.3693], ["N", 1.0, 0.3333, 0.3693], ["H", 0.3333, 1.0, 0.3471], ["H", 0.1667, 0.1667, 0.3471], ["H", 0.3333, 0.5, 0.3471], ["H", 0.5, 0.8333, 0.3471], ["H", 0.6667, 0.6667, 0.3471], ["H", 0.6667, 0.1667, 0.3471], ["H", 0.8333, 0.5, 0.3471], ["H", 0.0, 0.8333, 0.3471], ["H", 1.0, 0.3333, 0.3471], ["Ga", 0.9985, 0.493, 0.001], ["Ga", 0.1632, 0.8316, 0.0036], ["Ga", 0.9931, 0.9957, 0.0016], ["Ga", 0.169, 0.3323, 0.9997], ["Ga", 0.3294, 0.6657, 0.0005], ["Ga", 0.3242, 0.1559, 0.9976], ["Ga", 0.4957, 0.5025, 0.0009], ["Ga", 0.6653, 0.83, 0.9969], ["Ga", 0.4975, 0.9978, 0.9991], ["Ga", 0.6678, 0.327, 0.9975], ["Ga", 0.8347, 0.6651, 0.9987], ["Ga", 0.8323, 0.1615, 0.0041], ["N", 0.1612, 0.6628, 0.0143], ["N", 0.3313, 0.9989, 0.0146], ["N", 0.1644, 0.1642, 0.0135], ["N", 0.3298, 0.4988, 0.0155], ["N", 0.4993, 0.8307, 0.0128], ["N", 0.4971, 0.3284, 0.0093], ["N", 0.6672, 0.6645, 0.0133], ["N", 0.8281, 0.9934, 0.0149], ["N", 0.6655, 0.1659, 0.0142], ["N", 0.8302, 0.4936, 0.0129], ["N", 0.995, 0.8305, 0.0155], ["N", 0.0032, 0.3309, 0.0148], ["Ga", 0.1662, 0.6659, 0.0567], ["Ga", 0.3338, 0.0007, 0.0564], ["Ga", 0.1667, 0.1668, 0.0559], ["Ga", 0.3325, 0.4999, 0.0568], ["Ga", 0.5008, 0.8332, 0.0554], ["Ga", 0.4996, 0.3323, 0.055], ["Ga", 0.6676, 0.6676, 0.0555], ["Ga", 0.8322, 0.9979, 0.0567], ["Ga", 0.6657, 0.1668, 0.0564], ["Ga", 0.8325, 0.4993, 0.0557], ["Ga", 0.9985, 0.8327, 0.0569], ["Ga", 0.0017, 0.3337, 0.0568], ["N", 0.0, 0.5, 0.0702], ["N", 0.1667, 0.8333, 0.0702], ["N", 0.0, 0.0, 0.0702], ["N", 0.1667, 0.3333, 0.0702], ["N", 0.3333, 0.6667, 0.0702], ["N", 0.3333, 0.1667, 0.0702], ["N", 0.5, 0.5, 0.0702], ["N", 0.6667, 0.8333, 0.0702], ["N", 0.5, 0.0, 0.0702], ["N", 0.6667, 0.3333, 0.0702], ["N", 0.8333, 0.6667, 0.0702], ["N", 0.8333, 0.1667, 0.0702], ["Ga", 0.0, 0.5, 0.1126], ["Ga", 0.1667, 0.8333, 0.1126], ["Ga", 0.0, 0.0, 0.1126], ["Ga", 0.1667, 0.3333, 0.1126], ["Ga", 0.3333, 0.6667, 0.1126], ["Ga", 0.3333, 0.1667, 0.1126], ["Ga", 0.5, 0.5, 0.1126], ["Ga", 0.6667, 0.8333, 0.1126], ["Ga", 0.5, 0.0, 0.1126], ["Ga", 0.6667, 0.3333, 0.1126], ["Ga", 0.8333, 0.6667, 0.1126], ["Ga", 0.8333, 0.1667, 0.1126], ["N", 0.1667, 0.6667, 0.1265], ["N", 0.3333, 1.0, 0.1265], ["N", 0.1667, 0.1667, 0.1265], ["N", 0.3333, 0.5, 0.1265], ["N", 0.5, 0.8333, 0.1265], ["N", 0.5, 0.3333, 0.1265], ["N", 0.6667, 0.6667, 0.1265], ["N", 0.8333, 1.0, 0.1265], ["N", 0.6667, 0.1667, 0.1265], ["N", 0.8333, 0.5, 0.1265], ["N", 0.0, 0.8333, 0.1265], ["N", 1.0, 0.3333, 0.1265], ["Ga", 0.1667, 0.6667, 0.169], ["Ga", 0.3333, 1.0, 0.169], ["Ga", 0.1667, 0.1667, 0.169], ["Ga", 0.3333, 0.5, 0.169], ["Ga", 0.5, 0.8333, 0.169], ["Ga", 0.5, 0.3333, 0.169], ["Ga", 0.6667, 0.6667, 0.169], ["Ga", 0.8333, 1.0, 0.169], ["Ga", 0.6667, 0.1667, 0.169], ["Ga", 0.8333, 0.5, 0.169], ["Ga", 0.0, 0.8333, 0.169], ["Ga", 1.0, 0.3333, 0.169], ["N", 0.0, 0.5, 0.1828], ["N", 0.1667, 0.8333, 0.1828], ["N", 0.0, 0.0, 0.1828], ["N", 0.1667, 0.3333, 0.1828], ["N", 0.3333, 0.6667, 0.1828], ["N", 0.3333, 0.1667, 0.1828], ["N", 0.5, 0.5, 0.1828], ["N", 0.6667, 0.8333, 0.1828], ["N", 0.5, 0.0, 0.1828], ["N", 0.6667, 0.3333, 0.1828], ["N", 0.8333, 0.6667, 0.1828], ["N", 0.8333, 0.1667, 0.1828], ["Ga", 0.0, 0.5, 0.2253], ["Ga", 0.1667, 0.8333, 0.2253], ["Ga", 0.0, 0.0, 0.2253], ["Ga", 0.1667, 0.3333, 0.2253], ["Ga", 0.3333, 0.6667, 0.2253], ["Ga", 0.3333, 0.1667, 0.2253], ["Ga", 0.5, 0.5, 0.2253], ["Ga", 0.6667, 0.8333, 0.2253], ["Ga", 0.5, 0.0, 0.2253], ["Ga", 0.6667, 0.3333, 0.2253], ["Ga", 0.8333, 0.6667, 0.2253], ["Ga", 0.8333, 0.1667, 0.2253], ["N", 0.1667, 0.6667, 0.2392], ["N", 0.3333, 1.0, 0.2392], ["N", 0.1667, 0.1667, 0.2392], ["N", 0.3333, 0.5, 0.2392], ["N", 0.5, 0.8333, 0.2392], ["N", 0.5, 0.3333, 0.2392], ["N", 0.6667, 0.6667, 0.2392], ["N", 0.8333, 1.0, 0.2392], ["N", 0.6667, 0.1667, 0.2392], ["N", 0.8333, 0.5, 0.2392], ["N", 0.0, 0.8333, 0.2392], ["N", 1.0, 0.3333, 0.2392], ["H", 0.3333, 1.0, 0.2613], ["H", 0.1667, 0.1667, 0.2613], ["H", 0.3333, 0.5, 0.2613], ["H", 0.5, 0.8333, 0.2613], ["H", 0.6667, 0.6667, 0.2613], ["H", 0.6667, 0.1667, 0.2613], ["H", 0.8333, 0.5, 0.2613], ["H", 0.0, 0.8333, 0.2613], ["H", 1.0, 0.3333, 0.2613], ["O", 0.8397, 0.2375, 0.7913], ["Si", 0.268, 0.023, 0.6658], ["O", 0.5551, 0.9926, 0.6498], ["Si", 0.7284, 0.7193, 0.8723], ["O", 0.0595, 0.472, 0.7884], ["O", 0.2315, 0.8769, 0.6481], ["O", 0.6209, 0.1991, 0.8141], ["O", 0.9932, 0.7433, 0.8173], ["O", 0.3057, 0.7723, 0.7047], ["O", 0.26, 0.8019, 0.9103], ["O", 0.7852, 0.5025, 0.7585], ["O", 0.1378, 0.8359, 0.9641], ["O", 0.4357, 0.9982, 0.853], ["O", 0.1275, 0.7282, 0.8591], ["Tb", 0.4597, 0.0059, 0.9175], ["O", 0.2896, 0.6362, 0.9613], ["O", 0.4438, 0.3605, 0.7688], ["Tb", 0.2093, 0.1669, 0.7646], ["O", 0.6847, 0.8157, 0.649], ["Si", 0.9957, 0.3092, 0.7756], ["O", 0.694, 0.8384, 0.9578], ["O", 0.5529, 0.3935, 0.9335], ["O", 0.8626, 0.6999, 0.865], ["O", 0.8423, 0.6535, 0.9595], ["O", 0.9845, 0.4586, 0.96], ["Tb", 0.4897, 0.2232, 0.855], ["Si", 0.719, 0.1275, 0.8143], ["O", 0.3294, 0.2377, 0.8151], ["O", 0.4389, 0.5275, 0.8127], ["Tb", 0.2538, 0.8936, 0.8234], ["O", 0.188, 0.3783, 0.6486], ["O", 0.6821, 0.982, 0.6955], ["Si", 0.9753, 0.8822, 0.8061], ["O", 0.4762, 0.5535, 0.9632], ["O", 0.096, 0.5498, 0.8965], ["O", 0.2809, 0.728, 0.8023], ["Tb", 0.114, 0.3332, 0.7018], ["O", 0.639, 0.9611, 0.8072], ["O", 0.6559, 0.7605, 0.8461], ["Si", 0.2224, 0.6956, 0.8838], ["O", 0.783, 0.8258, 0.8999], ["O", 0.5948, 0.3022, 0.6462], ["O", 0.1719, 0.9918, 0.8567], ["O", 0.1411, 0.3701, 0.8552], ["O", 0.2557, 0.1269, 0.6435], ["O", 0.8327, 0.1627, 0.6493], ["Tb", 0.1345, 0.1776, 0.8412], ["Si", 0.205, 0.651, 0.7264], ["Si", 0.673, 0.3644, 0.9213], ["O", 0.6322, 0.9752, 0.9032], ["O", 0.9999, 0.5354, 0.6472], ["Si", 0.3423, 0.5056, 0.6574], ["O", 0.6066, 0.6614, 0.7529], ["O", 0.7845, 0.1472, 0.847], ["O", 0.1354, 0.9696, 0.7932], ["O", 0.4947, 0.021, 0.9615], ["O", 0.9945, 0.9837, 0.961], ["O", 0.2544, 0.2961, 0.7265], ["Si", 0.023, 0.996, 0.702], ["O", 0.8979, 0.4948, 0.8429], ["Tb", 0.8233, 0.727, 0.7389], ["O", 0.8891, 0.6236, 0.7066], ["Tb", 0.3231, 0.2881, 0.9188], ["Tb", 0.6671, 0.6415, 0.9337], ["O", 0.8745, 0.8571, 0.6932], ["Tb", 0.8307, 0.4211, 0.7208], ["O", 0.0318, 0.1263, 0.6864], ["O", 0.6112, 0.2434, 0.8968], ["O", 0.3286, 0.0974, 0.9015], ["O", 0.4667, 0.4839, 0.6457], ["O", 0.8538, 0.1706, 0.9646], ["O", 0.0788, 0.5327, 0.7066], ["Tb", 0.3846, 0.5193, 0.8624], ["Si", 0.9634, 0.6599, 0.8479], ["O", 0.2657, 0.1111, 0.9576], ["Tb", 0.5833, 0.9181, 0.8588], ["Si", 0.1663, 0.0186, 0.8906], ["Tb", 0.7741, 0.4191, 0.8004], ["O", 0.2748, 0.5895, 0.7505], ["O", 0.596, 0.4207, 0.8204], ["Si", 0.454, 0.3921, 0.8032], ["O", 0.968, 0.3086, 0.7412], ["O", 0.105, 0.1243, 0.8956], ["Si", 0.1222, 0.9627, 0.9499], ["O", 0.0276, 0.9841, 0.7368], ["O", 0.6002, 0.5788, 0.8859], ["Tb", 0.6172, 0.7465, 0.7955], ["O", 0.3434, 0.5058, 0.9145], ["O", 0.4156, 0.1076, 0.6829], ["O", 0.3639, 0.6578, 0.6459], ["O", 0.8391, 0.8019, 0.7853], ["Tb", 0.0589, 0.6951, 0.6767], ["O", 0.3613, 0.3152, 0.8712], ["O", 0.8166, 0.5007, 0.9117], ["Tb", 0.5017, 0.7881, 0.6845], ["Si", 0.7554, 0.7481, 0.6704], ["Tb", 0.8183, 0.0075, 0.9264], ["Si", 0.3243, 0.5213, 0.9487], ["Tb", 0.478, 0.4695, 0.725], ["O", 0.6326, 0.6608, 0.6936], ["Si", 0.5667, 0.2534, 0.6794], ["O", 0.1328, 0.6943, 0.7534], ["O", 0.9492, 0.9758, 0.8285], ["O", 0.1399, 0.9547, 0.6891], ["Tb", 0.0232, 0.6498, 0.9316], ["O", 0.841, 0.6946, 0.6498], ["O", 0.082, 0.8991, 0.9164], ["Si", 0.6982, 0.0876, 0.6703], ["O", 0.3591, 0.7107, 0.8678], ["O", 0.3456, 0.5247, 0.6923], ["O", 0.8916, 0.2625, 0.9149], ["O", 0.7193, 0.3071, 0.9524], ["Si", 0.8699, 0.3045, 0.9468], ["O", 0.591, 0.3649, 0.7045], ["O", 0.2137, 0.3596, 0.9598], ["Si", 0.1907, 0.6221, 0.7775], ["O", 0.6924, 0.2178, 0.6878], ["O", 0.0843, 0.2402, 0.7875], ["Tb", 0.9522, 0.3544, 0.8708]]}, "definitions": "The barrier for holes is the channel's valence edge less the insulator's, and that for electrons is the insulator's conduction edge less the channel's. By our own rule, the glass's valence edge passes over one filled level for every 20 anions, which in oxides usually puts it 0.2 to 0.7 eV under the highest, and with nitrogen can put it further. Its conduction edge passes over up to as many empty levels that are spread over fewer than ten atoms.", "run_times": ["r²SCAN and HSE06 on the channel's crystal in our DFT code (4 atoms): 11 s on 16 vCPUs (Intel Xeon).", "melt, quench and vibrations of the glass with PET-MAD, 6 runs (110 atoms): 1,655 to 3,302 s each on 4 vCPUs (AMD EPYC).", "r²SCAN relaxation of the glass in our DFT code, 6 runs (110 atoms): 213 to 869 s each on 16 vCPUs (AMD EPYC, Intel Xeon).", "levels of the glass in our DFT code, once with HSE06 and twice with dielectric-dependent PBE0, 6 runs (110 atoms): 219 to 631 s each on 16 vCPUs (AMD EPYC, Intel Xeon).", "melt and quench of the insulator on the channel with PET-MAD, 10 runs (287 atoms): 1,121 to 1,557 s each on 16 vCPUs (AMD EPYC, Intel Xeon).", "r²SCAN relaxation of the stack in our DFT code, 10 runs (377 atoms): 394 to 1,197 s each on 16 vCPUs (Intel Xeon)."]}